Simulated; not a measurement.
{"formula": "AgPSe", "space_group": "Pnma", "property": "surface energy and work function", "of": {"face": "(1 0 0)", "termination": "Se, with Ag at 0.26 Å beneath it as cut"}, "method": {"name": "r²SCAN on a slab", "program": "dft", "known_error": "In our r²SCAN tests, work functions were 0.2 eV too low on average and up to 0.7 (37 faces of 16 crystals), and five elements' mean surface energies within 21% of measurement; compounds' are untested."}, "notes": ["The surface stress is rough: in our test on one face of a metal, it went from 0.8 to 1.9 N/m with the mesh and the thickness.", "The cut breaks 9.1 Ag–Se (2.70 Å) bonds per nm², for the two new faces together.", "The slab is bare and stoichiometric. A learned potential (PET-OMat) chose its cut and starting positions, from which r²SCAN relaxed it. A reconstruction may have been missed, and no other thickness was tried.", "The remaining notes are on the crystal's structure and ground state.", "r²SCAN puts Cu's and Ag's filled d levels too high, so such a compound's gap is typically 0.6 to 1.1 eV too narrow, and can close."], "caution": "Some of these results are doubtful; see the notes after them.", "values": {"surface_energy_J_per_m2": 0.22, "work_function_eV": 4.56, "tensile_surface_stress_averaged_over_directions_N_per_m": 0.3, "outer_atoms_move_out_from_slab_middle_A": {"Se": 0.07}}, "structure": {"cell": {"a": 12.416, "b": 3.653, "c": 6.034}, "sites": [["Ag", "4c", 0.1395, 0.25, 0.0974], ["P", "4c", 0.003, 0.25, 0.38], ["Se", "4c", 0.3391, 0.25, 0.274]], "relaxed_in": "r²SCAN", "starting_structure": "a calculated one from the Alexandria database", "slab": {"atoms": 12, "thickness_A": 12.4, "surface_cell": {"a": 3.65, "b": 6.03, "gamma": 90.0}}}, "ground_state": {"method": "r²SCAN", "program": "dft", "energy_above_hull_meV_per_atom": 62, "magnetic_order": "none"}, "notes_on_the_results": {"notes": ["The atoms of so soft a crystal can stay where the learned potential left them, with forces under the limit, so the outer atoms' moves are unsure."]}, "run_times": {"this_property": ["The learned potential PET-OMat, first guess at the structure, which DFT may not use (12 atoms): 14 s on 4 vCPUs (Intel Xeon).", "The learned potential PET-OMat, screening and relaxations of candidate slabs, 3 runs (at most 112 atoms): from 59 s (1 face) to 5.9 min (12 faces) on 16 vCPUs (AMD EPYC), summing to 9.0 min.", "r²SCAN relaxation in a fixed cell, 4 runs (cell with vacuum): from 19 s (12 atoms, 60 k-points, 5 steps) to 88 s (48 atoms, 18 k-points, 7 steps) on 16 vCPUs (AMD EPYC), summing to 3.7 min.", "r²SCAN single point (12 atoms, 135 k-points, cell with vacuum): 32 s on 4 vCPUs (AMD EPYC).", "r²SCAN single point, 6 runs: from 17 s (12 atoms, 810 k-points) to 70 s (36 atoms, 45 k-points, cell with vacuum) on 16 vCPUs, summing to 3.9 min.", "r²SCAN single point with band energies (36 atoms, 45 k-points, bands at 14 k-points, cell with vacuum): 88 s on 16 vCPUs (AMD EPYC).", "Together these used 4.9 vCPU-hours.", "These runs were for 4 cuts of its faces together."]}}